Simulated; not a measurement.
{"formula": "Zn2PdCl8", "space_group": "C2/m", "property": "effective masses", "method": {"name": "r²SCAN+rVV10 without spin–orbit coupling or phonons, as the bare bands' conductivity masses, averaged over each edge's carriers at 300 K", "program": "The DFT code and BoltzTraP2 26.3.1"}, "notes": ["A carrier's mass is the harmonic mean over directions.", "The distance to the next band is the least at one k-point, among the states within 0.1 eV of the edge.", "A density-of-states mass gives the effective density of states at 300 K, and can lie under the conductivity mass where a band isn't parabolic.", "Coordinates of k are in the reciprocal axes of the conventional cell.", "The remaining notes are on the crystal's structure and ground state.", "In our tests on compounds of Rh, Ir, Pd, Pt or Au with oxygen or a halogen, the gap in r²SCAN+rVV10 was typically 30 to 50% narrower than HSE06's, which may itself be too wide."], "caution": "Some of these results are doubtful; see the notes after them.", "structure": {"cell": {"a": 12.909, "b": 6.826, "c": 5.993, "beta": 91.65}, "sites": [["Zn", "4i", 0.1627, 0, 0.443], ["Pd", "2a", 0, 0, 0], ["Cl", "4i", 0.1599, 0, 0.8247], ["Cl", "4i", 0.3279, 0, 0.3774], ["Cl", "8j", 0.0671, 0.2374, 0.2471]], "relaxed_in": "r²SCAN+rVV10", "starting_structure": "a calculated one from the Alexandria database"}, "values": {"electron_mass_mₑ": 19, "electron_masses_by_direction_mₑ": {"along b": 16, "at 10° from [101]": 18, "at 30° from [10−1]": 25}, "electron_density_of_states_mass_mₑ": 15, "effective_density_of_conduction_states_at_300_K_per_cm3": 1.4e+21, "conduction_bottom_at": "near k = (0.43, 0, 0.46)", "distance_to_the_next_conduction_band_eV": 0.11, "hole_mass_mₑ": 2.6, "hole_masses_by_direction_mₑ": {"along b": 1.4, "at 20° from [101]": 3.3, "at 21° from [10−1]": 6.9}, "hole_density_of_states_mass_mₑ": 4.5, "effective_density_of_valence_states_at_300_K_per_cm3": 2.4e+20, "valence_top_at": "near k = (0.03, 0, 0.08)", "distance_to_the_next_valence_band_eV": 0.0}, "ground_state": {"method": "r²SCAN+rVV10", "program": "dft", "energy_above_hull_meV_per_atom": 66, "magnetic_order": "none"}, "notes_on_the_results": {"on_the_method": {"known_error": "We have no test on bands as narrow as its electrons', whose masses depend strongly on the functional, and whose real carriers often hop as small polarons, while in our tests the holes' masses of nine semiconductors were 13% off HSE06's."}}, "run_times": {"this_property": ["r²SCAN+rVV10 single point with band energies, 6 runs (11 atoms, 32 k-points): from 8 s (bands at 60 k-points) to 26 s (bands at 320 k-points) on 16 vCPUs (Intel Xeon), summing to 96 s.", "r²SCAN+rVV10 single point with band energies (11 atoms, 32 k-points, bands at 1 k-point): 10 s on 4 vCPUs (Intel Xeon).", "BoltzTraP2, band interpolation and Boltzmann transport (11 atoms, 7 bands, 681 irreducible k-points): 45 s on 4 vCPUs (AMD EPYC).", "Together these used 29 vCPU-minutes."]}}